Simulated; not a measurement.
{"material": "amorphous Si₇₁H₁₆N₁₃ at 2.346 g/cm³", "family": "covalent amorphous films", "design": {"base": "Si", "second": "N", "second_percent": 13, "third": "H", "third_percent": 16, "fourth": null, "fourth_percent": 0, "packing": 99}, "nominal_atomic_percent": {"H": 16.0, "N": 13.0, "Si": 71.0}, "method": "One cell of this glass, which learned potentials quenched from the melt and DFT then relaxed. One cell's values scatter about the glass's. Springs hindered gas molecules from forming while it was hot, and where there is Si they also hinder any O from bonding to C or H. The density is an input. So fast a quench leaves far more dangling bonds than a real film has, and the composition may really crystallise or unmix. VASP then calculated the cells in r²SCAN+rVV10 at one k-point, without spin. A cell counts as relaxed if no force is over 0.15 eV/Å. A learned potential proposes how the ions follow a strain or a field, and directions in which it slides are pinned. That can leave one cell's modulus a fifth too high. The moduli are Voigt's averages, an upper bound. Neighbours are counted within 0.4 Å of the sum of their covalent radii but not across four-membered rings, and their means are over the atoms other than hydrogen. The mean bond length averages each kind of bond's median, and leaves out bonds to hydrogen. The formation energy is from the elements' crystals and molecules, whose runs had their own cutoff and k-meshes, with no correction. The electrons' responses are plain r²SCAN's. The spectrum is of independent electrons on a finer mesh, with the empty bands raised by HSE06's shift. The index is at 633 nm, from ε∞ in a finite field, with that spectrum's dispersion. A defect's absorption can pull a cell's index below √ε∞.", "check_against_measurements": {"summary": "Against measurements on deposited films, at their measured densities, this method's mean error, and its root-mean-square error in a change, were: Young's modulus 15% high and 31% (9 cases, and 4 with no value); index 31% high and 76% (10 cases, and 7 with no value); dielectric constant κ 4% low and 23% (13 cases, and 1 with no value). Over amorphous materials of all sorts, they were 1% high and 2% for 50 bond lengths, and 1% high and 13% for 53 coordination numbers. The index did no better than predicting no change. No formation energy or thermal conductivity was compared.", "properties": {"Young's modulus": {"bar": "missed, with an error in a change of 31%, against a bar of 22% and 143% for predicting no change", "least_change_taken_as_resolved": "37%"}, "dielectric constant κ": {"bar": "missed, with an error in a change of 23%, against a bar of 15% and 40% for predicting no change", "least_change_taken_as_resolved": "27%"}, "mean bond length": {"bar": "missed, with an error in a change of 2.7% among films, against a bar of 2% and 22% for predicting no change", "least_change_taken_as_resolved": "4%"}, "mean coordination number": {"bar": "missed, with an error in a change of 13% (15% among films), against a bar of 10% and 69% for predicting no change", "least_change_taken_as_resolved": "17%"}}, "failed": {"refractive index": "an error in a change of 76%, against a bar of 3.5% and 18% for predicting no change"}}, "atoms_in_the_cell": {"H": 17, "N": 15, "Si": 78}, "density_g_per_cm3": 2.346, "youngs_modulus_gpa": 100.973, "mean_coordination": 3.839, "mean_bond_length_angstrom": 2.2, "formation_energy_ev_per_atom": -0.005, "pressure_gpa": 2.003, "bulk_modulus_gpa": 73.052, "shear_modulus_gpa": 39.764, "hse06_gap_between_levels_at_gamma_ev": 0.482, "failures": ["It gave no response to a field. Its ε∞ was very uneven or far too large, as a level in the gap can make it, and is left out."], "structure_from_the_learned_potential": {"cubic_cell_side_angstrom": 11.961, "positions_angstrom": {"H": [[10.531, 5.795, 6.433], [4.723, 5.556, 8.501], [8.43, 5.609, 10.47], [10.197, 2.548, 4.166], [8.17, 5.159, 8.131], [4.44, 5.485, 5.962], [7.106, 3.656, 11.443], [7.323, 7.962, 0.464], [6.366, 6.444, 8.041], [9.607, 6.505, 0.188], [10.521, 8.587, 11.244], [6.035, 2.242, 10.07], [9.275, 7.502, 7.735], [2.817, 4.182, 7.598], [7.75, 11.122, 0.639], [5.469, 9.126, 2.61], [9.89, 9.047, 8.605]], "N": [[2.144, 1.095, 5.719], [10.365, 8.359, 1.869], [5.95, 10.098, 10.993], [10.122, 7.525, 4.581], [8.46, 10.744, 7.324], [8.625, 7.415, 6.954], [3.103, 3.49, 6.887], [8.021, 8.954, 3.285], [8.725, 10.583, 10.26], [7.188, 8.807, 8.802], [5.909, 11.276, 8.383], [8.063, 8.548, 0.089], [6.456, 6.773, 2.446], [4.613, 1.142, 6.859], [1.433, 11.538, 0.311]], "Si": [[4.264, 6.06, 11.845], [9.663, 7.973, 0.313], [3.318, 8.168, 0.076], [11.024, 2.658, 0.39], [1.833, 5.552, 4.309], [5.652, 3.616, 2.416], [7.891, 1.833, 6.274], [8.007, 4.819, 4.819], [9.36, 1.765, 10.949], [0.625, 9.948, 4.166], [10.116, 3.11, 9.233], [3.296, 2.347, 11.956], [6.185, 10.606, 5.153], [6.431, 3.575, 6.047], [2.549, 10.905, 11.085], [1.822, 4.869, 9.882], [1.626, 7.688, 1.58], [3.607, 8.024, 6.449], [9.144, 5.193, 9.241], [11.773, 3.638, 6.041], [11.08, 6.448, 8.819], [0.649, 5.087, 7.741], [6.43, 8.255, 3.336], [4.677, 2.74, 9.743], [0.936, 9.8, 8.328], [11.918, 8.015, 7.268], [11.868, 9.252, 1.951], [9.388, 6.436, 5.743], [2.827, 9.176, 4.466], [4.404, 11.786, 1.847], [5.352, 1.819, 0.983], [4.558, 10.176, 0.115], [7.503, 2.402, 0.24], [0.25, 3.88, 3.681], [1.972, 8.711, 10.159], [8.713, 2.374, 4.07], [3.154, 0.866, 9.86], [1.616, 2.353, 6.789], [9.307, 7.795, 3.099], [4.23, 11.028, 4.042], [1.154, 1.485, 8.944], [10.79, 4.494, 1.856], [5.016, 5.885, 2.069], [8.088, 3.696, 2.139], [3.174, 7.08, 3.184], [4.726, 2.777, 7.441], [4.194, 5.009, 9.789], [8.486, 0.588, 2.46], [8.625, 9.781, 8.735], [3.813, 0.941, 5.301], [10.029, 2.395, 7.018], [5.829, 9.769, 9.285], [0.534, 5.784, 0.782], [3.813, 8.709, 8.68], [0.663, 1.566, 3.028], [0.786, 0.295, 4.932], [4.318, 11.87, 8.045], [1.64, 6.681, 6.352], [2.857, 10.295, 7.115], [9.472, 10.672, 5.884], [0.607, 6.734, 10.564], [10.785, 0.804, 1.854], [3.548, 4.445, 5.36], [11.614, 11.675, 8.664], [7.947, 5.919, 2.741], [7.616, 10.113, 11.523], [10.885, 8.867, 5.422], [5.809, 8.296, 5.629], [10.167, 11.558, 10.557], [8.145, 10.62, 3.891], [4.899, 2.848, 4.412], [2.517, 4.547, 0.336], [6.998, 11.648, 7.04], [7.02, 7.653, 7.5], [2.23, 0.731, 1.377], [0.248, 3.112, 10.318], [11.698, 11.108, 0.502], [10.986, 0.33, 6.483]]}}, "structure_relaxed_by_dft": {"cubic_cell_side_angstrom": 11.961, "positions_angstrom": {"H": [[10.54, 5.746, 6.353], [4.499, 5.646, 8.592], [8.486, 5.549, 10.621], [10.189, 2.474, 4.269], [8.045, 5.121, 8.3], [4.482, 5.47, 5.951], [7.288, 3.568, 11.773], [7.344, 7.927, 0.369], [6.274, 6.441, 7.972], [9.689, 6.515, 0.163], [10.572, 8.611, 11.197], [6.09, 2.362, 10.109], [9.221, 7.275, 7.673], [2.802, 4.203, 7.588], [7.799, 11.115, 0.614], [5.442, 9.189, 2.612], [9.884, 8.912, 8.574]], "N": [[2.144, 1.062, 5.756], [10.364, 8.422, 1.821], [5.977, 10.097, 10.968], [10.115, 7.504, 4.521], [8.47, 10.671, 7.294], [8.579, 7.257, 6.876], [3.098, 3.493, 6.895], [8.012, 8.966, 3.249], [8.748, 10.552, 10.216], [7.196, 8.749, 8.762], [5.909, 11.226, 8.34], [8.088, 8.53, 0.024], [6.433, 6.813, 2.444], [4.604, 1.149, 6.854], [1.433, 11.588, 0.256]], "Si": [[4.269, 6.116, 11.852], [9.701, 7.99, 0.259], [3.318, 8.225, 0.05], [10.95, 2.759, 0.415], [1.863, 5.538, 4.299], [5.639, 3.654, 2.418], [7.902, 1.83, 6.361], [7.979, 4.741, 4.698], [9.337, 1.748, 10.941], [0.592, 9.975, 4.167], [10.159, 3.12, 9.277], [3.25, 2.581, 0.069], [6.177, 10.642, 5.133], [6.405, 3.528, 6.054], [2.581, 10.944, 11.035], [1.709, 4.808, 9.756], [1.654, 7.797, 1.597], [3.649, 7.892, 6.571], [9.116, 5.181, 9.328], [11.786, 3.612, 6.003], [11.052, 6.438, 8.836], [0.589, 5.078, 7.699], [6.407, 8.298, 3.309], [4.676, 2.74, 9.831], [0.929, 9.757, 8.305], [11.874, 8.001, 7.246], [11.868, 9.324, 1.939], [9.403, 6.364, 5.641], [2.808, 9.248, 4.538], [4.374, 11.807, 1.803], [5.318, 1.841, 0.976], [4.569, 10.201, 0.085], [7.573, 2.175, 0.423], [0.282, 3.914, 3.629], [1.924, 8.72, 10.156], [8.703, 2.368, 4.175], [3.216, 0.799, 9.791], [1.602, 2.339, 6.812], [9.313, 7.828, 3.041], [4.227, 11.079, 4.009], [1.185, 1.467, 8.966], [10.837, 4.67, 1.85], [4.989, 5.913, 2.051], [8.023, 3.772, 2.215], [3.163, 7.126, 3.22], [4.698, 2.771, 7.49], [4.063, 4.974, 9.859], [8.506, 0.659, 2.47], [8.648, 9.705, 8.702], [3.806, 0.975, 5.289], [10.051, 2.414, 7.058], [5.842, 9.727, 9.263], [0.653, 5.832, 0.792], [3.795, 8.705, 8.73], [0.705, 1.6, 3.026], [0.773, 0.314, 4.924], [4.314, 11.814, 7.976], [1.607, 6.668, 6.326], [2.842, 10.205, 7.02], [9.479, 10.655, 5.847], [0.633, 6.699, 10.553], [10.819, 0.874, 1.824], [3.563, 4.43, 5.359], [11.643, 11.664, 8.623], [7.949, 5.983, 2.595], [7.638, 10.106, 11.487], [10.867, 8.848, 5.394], [5.783, 8.343, 5.6], [10.183, 11.55, 10.518], [8.147, 10.628, 3.869], [4.895, 2.847, 4.389], [2.684, 4.667, 0.893], [7.031, 11.619, 7.044], [6.999, 7.616, 7.431], [2.23, 0.794, 1.298], [0.301, 3.059, 10.395], [11.704, 11.155, 0.469], [10.958, 0.343, 6.469]]}}, "run_times": ["melt and quenches on learned NEPs in LAMMPS, and an anneal on PET-MAD-S 1.6, 6 runs (110 to 116 atoms): 2,909 to 6,632 s each on 4 vCPUs (AMD EPYC, Intel Xeon).", "r²SCAN+rVV10 relaxation in VASP, 6 runs (110 to 116 atoms): 461 to 898 s each on 16 vCPUs (AMD EPYC, Intel Xeon).", "r²SCAN response to a field in VASP, 4 runs (110 to 116 atoms): 769 to 3,174 s each on 16 vCPUs (AMD EPYC, Intel Xeon).", "r²SCAN+rVV10 force constants in VASP, 4 runs (110 to 116 atoms): 926 to 1,084 s each on 16 vCPUs (AMD EPYC).", "r²SCAN+rVV10 elastic constants in VASP, 6 runs (110 to 116 atoms): 1,060 to 3,581 s each on 16 vCPUs (AMD EPYC).", "HSE06 levels in VASP, 4 runs (110 to 116 atoms): 128 to 179 s each on 16 vCPUs (AMD EPYC, Intel Xeon).", "r²SCAN optical spectrum in VASP, 4 runs (110 to 116 atoms): 423 to 787 s each on 16 vCPUs (AMD EPYC, Intel Xeon).", "r²SCAN response to a field in VASP (again, by damped steps, as the Born charges had missed their sum rule) (110 atoms): 7,096 s on 16 vCPUs (AMD EPYC)."]}